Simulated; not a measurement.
{"formula": "YAlO3", "space_group": "Pnma", "property": "the elastic constants, and the bulk, shear and Young's moduli, in a hybrid", "method": {"name": "small strains in a hybrid, starting from the crystal as relaxed in HSEsol", "program": "dft", "run_in": "HSEsol", "as_run": ["The DFT code strained the relaxed crystal in HSEsol. Its stresses are corrected for a coarse k-mesh by runs of r²SCAN."], "in_general": "The crystal is strained slightly along each independent direction, in the hybrid that relaxed it and its own magnetic order. Each cell's atoms are relaxed on a coarse k-mesh, and r²SCAN's change of stress on a fine one corrects for that, except in a magnetic or correlated insulator, or where a strain nearly closes r²SCAN's gap. The moduli are Hill's means at 0 K. The DFT code relaxes the crystal and each strained cell's atoms, and gives the stresses. Our own scripts combine them and fit the constants."}, "notes": ["The DFT code strained the relaxed crystal in HSEsol. Its stresses are corrected for a coarse k-mesh by runs of r²SCAN."], "values": {"bulk_modulus_in_GPa": 220, "shear_modulus_in_GPa": 130, "Young's_modulus_in_GPa": 326}, "structure": {"cell": {"a": 5.291, "b": 7.31, "c": 5.132}, "sites": [["Y", "4c", 0.0549, 0.25, 0.4872], ["Al", "4a", 0, 0, 0], ["O", "4c", 0.4774, 0.25, 0.5852], ["O", "8d", 0.2057, 0.5449, 0.7053]], "relaxed_in": "HSEsol", "starting_structure": "a calculated one from the Materials Project"}, "notes_on_the_results": {"notes": ["Elastic constants in GPa (atoms relaxed under strains of about 1%, x along a and y in the plane of a and b): C₁₁ = 331, C₁₂ = 144, C₁₃ = 141, C₂₂ = 379, C₂₃ = 153, C₃₃ = 401, C₄₄ = 151, C₅₅ = 113, C₆₆ = 176.", "A polycrystal, by Hill's mean: bulk modulus 220 GPa, shear modulus 130 GPa, Young's modulus 326 GPa, Poisson's ratio 0.25.", "Held at the hybrid's lattice and not its own, and with its atoms relaxed, r²SCAN gives a bulk modulus of 232 GPa and a shear modulus of 133 GPa."]}, "run_times": {"this_calculation": ["r²SCAN relaxation in a fixed cell for the elastic constants, 7 runs (20 atoms, 96 k-points): from 7 s to 19 s (both of those: 4 steps) on 16 vCPUs (AMD EPYC), summing to 71 s.", "HSEsol relaxation in a fixed cell for the elastic constants, 6 runs (20 atoms, 3×3×3 k-mesh, 4 steps): 56 to 93 s each on 16 vCPUs, summing to 7.4 min.", "r²SCAN single point for the elastic constants, 12 runs (20 atoms): from 5 s (3×3×3 k-mesh) to 9 s (96 k-points) on 4 vCPUs, summing to 82 s.", "Together these used 2.4 vCPU-hours."]}}